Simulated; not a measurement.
{"formula": "ZrCu9", "space_group": "C2/m", "property": "relaxed structure and formation energy", "method": {"name": "r²SCAN", "program": "dft", "known_error": "On alloys and other crystals with few anions or none in our tests, it missed measured formation enthalpies by 0.05 eV per atom and volumes by 1.5% on average. Its competing phases and elements may have used any of our builds. Put on one zero, their energies agreed within 0.13 meV per atom in nine of ten, but about one magnetic run in fifty ended in another state."}, "notes": ["The hull is built from a list of measured and predicted phases of these elements, in the same method. Most of those were relaxed by a learned potential and then loosely by DFT, which in a few left the potential's cell as it was.", "In our tests the cohesive energies of 22 transition metals missed by 0.4 eV per atom on average, and a compound carries its elements' errors in proportion.", "The states at the Fermi level are averaged over about 0.1 eV.", "A label such as Cu1 counts that element's sites, in the structure's order.", "The formation energy is relative to ω-Zr (lower in r²SCAN than its usual form) and fcc Cu.", "Our list of phases has no other structure of this formula, so none was compared."], "values": {"formation_energy_eV_per_atom": -0.01, "energy_above_hull_meV_per_atom": 72, "cohesive_energy_eV_per_atom": 4.08, "band_gap_eV": 0.0, "states_at_fermi_level_per_eV_per_atom": 0.4, "unenhanced_sommerfeld_coefficient_mJ_per_K2_per_mol_of_atoms": 0.95, "density_g_per_cm3": 8.74, "volume_Å3_per_atom": 12.6, "magnetic_order": "none", "dimensions_of_bonding": 3, "is_polar": false, "nearest_neighbours_Å": {"Cu–Cu": 2.5, "Zr–Cu": 2.65}, "neighbours": {"Zr": "12 Cu at 2.65 to 2.76 Å [cuboctahedron]", "Cu1": "12 Cu at 2.51 to 2.60 Å [cuboctahedron]", "Cu2": "11 Cu at 2.50 to 2.61 Å and 1 Zr at 2.76 Å [cuboctahedron]", "Cu3": "12 Cu at 2.50 to 2.60 Å [cuboctahedron]", "Cu4": "9 Cu at 2.50 to 2.94 Å and 3 Zr (2 at 2.65 and 1 at 2.66 Å) [cuboctahedron]", "Cu5": "10 Cu at 2.51 to 2.94 Å and 2 Zr at 2.75 Å [cuboctahedron]"}, "shortest_distances_of_other_pairs_Å": {"Zr–Zr": 3.68}, "lowest_mixture_of_other_formulas": [{"formula": "Cu", "share_of_atoms": 0.536}, {"formula": "Zr14Cu51", "space_group": "P-6", "share_of_atoms": 0.464, "formation_energy_eV_per_atom": -0.176, "structure_is_from": "the Materials Project"}], "energy_above_that_mixture_meV_per_atom": 72}, "structure": {"cell": {"a": 8.152, "b": 3.683, "c": 8.395, "beta": 90.51}, "sites": [["Zr", "2a", 0, 0, 0], ["Cu", "2d", 0, 0.5, 0.5], ["Cu", "4i", 0.0946, 0, 0.3162], ["Cu", "4i", 0.2043, 0, 0.5952], ["Cu", "4i", 0.3007, 0, 0.8786], ["Cu", "4i", 0.3918, 0, 0.2185]], "relaxed_in": "r²SCAN", "before_relaxation": {"source": "a guess, made by putting other elements into a structure that a learned potential had relaxed, and scaling its cell", "space_group": "C2/m", "cell": {"a": 8.337, "b": 3.672, "c": 8.455, "beta": 91.34}, "sites": [["Zr", "2a", 0, 0, 0], ["Cu", "2d", 0, 0.5, 0.5], ["Cu", "4i", 0.0991, 0, 0.3032], ["Cu", "4i", 0.2013, 0, 0.6], ["Cu", "4i", 0.2988, 0, 0.898], ["Cu", "4i", 0.4012, 0, 0.2031]]}}, "notes_on_the_results": {"notes": ["DFT reaches this structure both by itself and after a learned potential has taken the relaxation's first steps. No distortion of lower symmetry was looked for, except any that an order of spins or orbitals brings, so the crystal may be unstable against one.", "No lower state came from starting with parallel or opposed spins."]}, "run_times": {"relaxation_and_ground_state": ["The learned potential PET-MAD, first guess at the structure, which DFT may not use (10 atoms): 19 s on 4 vCPUs (Intel Xeon).", "r²SCAN single point, 6 runs (10 atoms): from 18 s (300 k-points, light settings) to 27 s (288 k-points, light settings) on 4 vCPUs, summing to 2.2 min.", "r²SCAN single point, 9 runs: from 8 s (10 atoms, 288 k-points, spin-polarised, light settings) to 91 s (20 atoms, 150 k-points, spin-polarised, light settings) on 16 vCPUs, summing to 4.0 min.", "r²SCAN relaxation, 3 runs (10 atoms): from 9 s (128 k-points, 5 steps) to 15 s (648 k-points, 4 steps) on 16 vCPUs, summing to 36 s.", "r²SCAN single point with band energies (10 atoms, 384 k-points, bands at 414 k-points): 26 s on 16 vCPUs (AMD EPYC).", "Together these used 90 vCPU-minutes."]}}